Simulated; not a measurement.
{"formula": "MnTaO4", "space_group": "P-1", "property": "electric field gradients and quadrupole couplings", "method": {"name": "r²SCAN+U (U = 1.7 eV on Mn)", "program": "dft", "known_error": "In our tests on 74 crystals, none a known magnet or with a U, 83 quadrupole couplings lay typically 10% from the measured ones, but small ones can be far off, and in four salts with nearly degenerate d orbitals Fe's Mössbauer splittings were mostly 1.6 to 3 times too large."}, "notes": ["The gradients are for atoms at rest. Vzz is the tensor's principal value of largest size. A coupling is the size of eQVzz/h, for the isotope's tabulated quadrupole moment Q (Stone, IAEA, INDC(NDS)-0833, 2021). A site's number counts its element's sites in the structure's order.", "Spin–orbit coupling is left out, which can move the gradients at and beside Ta. In our tests it moved some heavy elements' by next to nothing, and Bi's in Bi₂Se₃ by over half.", "The gradients are those of the magnetic state, whose order, uneven filling of the orbitals or slight distortion can give a site a gradient or an asymmetry that the structure's symmetry forbids. Where it makes a site's atoms differ, the largest is given. An NQR line leaves out the hyperfine field of that order, which would split it.", "The remaining notes are on the crystal's structure and ground state.", "In our tests on oxides, the gap in r²SCAN with a U missed measured ones by 0.5 eV on average, and was about as often too wide as too narrow.", "r²SCAN+U can choose the wrong magnetic order, or give one to a crystal that really has none."], "caution": "Some of these results are doubtful; see the notes after them.", "structure": {"cell": {"a": 4.668, "b": 5.002, "c": 5.707, "alpha": 87.1, "beta": 85.89, "gamma": 88.27}, "sites": [["Mn", "2i", 0.0005, 0.2466, 0.3441], ["Ta", "2i", 0.4879, 0.2529, 0.8309], ["O", "2i", 0.2267, 0.9168, 0.388], ["O", "2i", 0.2323, 0.4354, 0.6327], ["O", "2i", 0.2748, 0.4205, 0.1206], ["O", "2i", 0.2801, 0.933, 0.8966]], "relaxed_in": "r²SCAN+U (U = 1.7 eV on Mn)", "starting_structure": "a calculated one from the Materials Project"}, "values": {"sites": {"Mn": {"Vzz_1e21_V_per_m2": -3.05, "asymmetry": 0.41, "Vzz_axis": "at 86° to its shortest bond (to O)", "isotope": "55Mn", "quadrupole_coupling_size_MHz": 24.3, "highest_NQR_line_MHz": 7.08}, "Ta": {"Vzz_1e21_V_per_m2": 18.7, "asymmetry": 0.47, "isotope": "181Ta", "quadrupole_coupling_size_MHz": 1434, "highest_NQR_line_MHz": 300}, "O1": {"Vzz_1e21_V_per_m2": -5.46, "asymmetry": 0.15, "isotope": "17O", "quadrupole_coupling_size_MHz": 3.38, "highest_NQR_line_MHz": 1.01}, "O2": {"Vzz_1e21_V_per_m2": 4.4, "asymmetry": 0.74, "isotope": "17O", "quadrupole_coupling_size_MHz": 2.72, "highest_NQR_line_MHz": 0.752}, "O3": {"Vzz_1e21_V_per_m2": 5.75, "asymmetry": 0.93, "isotope": "17O", "quadrupole_coupling_size_MHz": 3.56, "highest_NQR_line_MHz": 0.952}, "O4": {"Vzz_1e21_V_per_m2": 2.92, "asymmetry": 0.83, "isotope": "17O", "quadrupole_coupling_size_MHz": 1.81, "highest_NQR_line_MHz": 0.492}}}, "ground_state": {"method": "r²SCAN+U", "program": "dft", "energy_above_hull_meV_per_atom": 0, "magnetic_order": "antiferromagnetic"}, "notes_on_the_results": {"notes": ["By Löwdin's projections, Mn's d orbitals hold 4.98 electrons, and dxy + dx²−y² − (dxz + dyz)/2 − dz² is −0.41, with z along the axis of Vzz. These counts move charge from anions to cations, so they compare only between sites with like neighbours, and to about 0.03 electron. A positive imbalance makes Vzz more positive, but uneven p orbitals, which aren't counted, often outweigh it.", "Where the asymmetry is near 1, Vzz's sign and axis say little.", "The remaining notes are on the crystal's structure and ground state.", "The electrons with a U may settle in several states, and this is the lowest that a search found in this cell."]}, "run_times": {"this_property": ["r²SCAN+U single point with electric field gradients (24 atoms, 144 k-points, spin-polarised): 31 s on 16 vCPUs (AMD EPYC).", "r²SCAN+U single point (24 atoms, 144 k-points, spin-polarised): 46 s on 16 vCPUs (AMD EPYC).", "Together these used 21 vCPU-minutes."]}}